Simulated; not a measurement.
{"formula": "AgScCr2O8·2H2O", "space_group": "P-1", "property": "effective masses", "method": {"name": "r²SCAN without spin–orbit coupling or phonons, as the bare bands' conductivity masses, averaged over each edge's carriers at 300 K", "program": "The DFT code and BoltzTraP2 26.3.1"}, "notes": ["A carrier's mass is the harmonic mean over directions.", "The distance to the next band is the least at one k-point, among the states within 0.1 eV of the edge.", "A density-of-states mass gives the effective density of states at 300 K, and can lie under the conductivity mass where a band isn't parabolic.", "Coordinates of k are in the reciprocal axes of the conventional cell.", "The remaining notes are on the crystal's structure and ground state.", "The gap in r²SCAN is typically 20 to 30% too narrow, by our tests."], "caution": "Some of these results are doubtful; see the notes after them.", "values": {"electron_mass_mₑ": 4.4, "electron_masses_by_direction_mₑ": {"at 11° from a": 2.1, "at 11° from [011]": 7.5, "at 24° from [01−1]": 13}, "electron_density_of_states_mass_mₑ": 7.4, "effective_density_of_conduction_states_at_300_K_per_cm3": 5.1e+20, "conduction_bottom_at": "near k = (0, 0.33, 0.23)", "distance_to_the_next_conduction_band_eV": 0.02, "hole_mass_mₑ": 12, "hole_masses_by_direction_mₑ": {"at 11° from [01−1]": 7.5, "at 19° from the normal to the ac plane": 15, "at 18° from [1−1−1]": 20}, "hole_density_of_states_mass_mₑ": 6.9, "effective_density_of_valence_states_at_300_K_per_cm3": 4.6e+20, "valence_top_at": "zone-boundary point k = (0.5, −0.5, 0.5)", "distance_to_the_next_valence_band_eV": 0.8}, "structure": {"cell": {"a": 5.585, "b": 6.04, "c": 7.32, "alpha": 110.95, "beta": 90.16, "gamma": 117.43}, "sites": [["Ag", "1a", 0, 0, 0], ["Sc", "1b", 0, 0, 0.5], ["Cr", "2i", 0.3647, 0.7627, 0.1825], ["O", "2i", 0.1744, 0.9201, 0.2474], ["O", "2i", 0.2196, 0.4201, 0.5613], ["O", "2i", 0.2153, 0.4786, 0.2118], ["O", "2i", 0.319, 0.0367, 0.6759], ["O", "2i", 0.3883, 0.7025, 0.9539], ["H", "2i", 0.2415, 0.493, 0.459], ["H", "2i", 0.2938, 0.5633, 0.697]], "relaxed_in": "r²SCAN", "starting_structure": "a measured one from the Crystallography Open Database"}, "ground_state": {"method": "r²SCAN", "program": "dft", "energy_above_hull_meV_per_atom": 0, "magnetic_order": "none"}, "notes_on_the_results": {"on_the_method": {"known_error": "We have no test on bands as narrow as its electrons' and holes', whose masses depend strongly on the functional, and whose real carriers often hop as small polarons."}}, "run_times": {"this_property": ["r²SCAN single point with band energies, 4 runs (18 atoms, 48 k-points): from 8 s (bands at 141 k-points) to 16 s (bands at 320 k-points) on 16 vCPUs (AMD EPYC), summing to 53 s.", "r²SCAN single point with band energies (18 atoms, 48 k-points, bands at 1 k-point): 11 s on 4 vCPUs (AMD EPYC).", "BoltzTraP2, band interpolation and Boltzmann transport (18 atoms, 5 bands, 397 irreducible k-points): 5 s on 4 vCPUs (AMD EPYC).", "Together these used 15 vCPU-minutes."]}}